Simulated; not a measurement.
{"formula": "AlTiN2", "space_group": "P4/mmm", "property": "phonon-limited electrical resistivity", "method": {"name": "Harmonic phonons and their coupling to the electrons by linear response in r²SCAN, without spin–orbit coupling, and then the Boltzmann equation, whose result our own script scales to the converged plasma energy", "program": "dft", "known_error": "In our tests it gave 0.35 to 1.6 times the measured resistivities of 37 compounds, and typically 0.85 times."}, "notes": ["The resistivity is the ordered model's. Scattering by disorder is left out, and can far outweigh the phonons', so the disordered alloy's may be many times higher.", "The mesh of phonons stands for a supercell 12 Å wide. The electrons' smearing of 0.4 eV, with which the phonons were calculated, can hide a weak charge-density wave.", "The resistivity that is given without an axis is the inverse of the conductivity's mean over directions, the mean free path is a mean too, and the plasma energy a root mean square.", "In our tests on 20 superconductors, λ in r²SCAN was typically 1.5 times the value inferred from experiment."], "caution": "The crystal's structure or ground state is in some doubt; see the notes after the results.", "structure": {"cell": {"a": 2.927, "c": 4.204}, "sites": [["Al", "1a", 0, 0, 0], ["Ti", "1d", 0.5, 0.5, 0.5], ["N", "1b", 0, 0, 0.5], ["N", "1c", 0.5, 0.5, 0]], "relaxed_in": "r²SCAN", "starting_structure": "an ordered model of a disordered alloy, made by putting other elements into a structure from the Materials Project or the Crystallography Open Database and relaxing it with the learned potential PET-OMat"}, "values": {"resistivity_300K_microohm_cm": 13, "resistivity_by_axis_300K_microohm_cm": {"a": 15, "c": 11}, "resistivity_rise_300K_percent_per_K": 0.43, "resistivity_77K_microohm_cm": 1.2, "resistivity_of_8nm_wire_along_best_of_three_axes_300K_microohm_cm": 20, "current_weighted_mean_free_path_300K_nm": 8.8, "drude_lifetime_300K_fs": 10, "electronic_thermal_conductivity_by_wiedemann_franz_300K_W_per_m_K": 55, "plasma_energy_eV": 6.0, "plasma_energy_by_axis_eV": {"a": 6.2, "c": 5.5}, "root_mean_square_fermi_speed_1e6_m_per_s": 0.7, "states_of_both_spins_at_fermi_level_per_eV_per_atom": 0.25, "electron_phonon_coupling_lambda": 0.49, "transport_electron_phonon_coupling": 0.67, "phonon_energy_below_which_half_of_the_transport_coupling_lies_meV": 25, "phonon_energy_below_which_half_of_the_resistivity_at_77K_lies_meV": 21}, "ground_state": {"method": "r²SCAN", "program": "dft", "energy_above_hull_meV_per_atom": 267, "magnetic_order": "none"}, "notes_on_the_results": {"notes": ["In μΩ cm, the resistivity is 1207 times the transport coupling, λ_tr, over the square of the plasma energy in eV, times 0.85 for how fully 300 K excites the phonons, and times 0.71 for the rest: the current favours the states that scatter least, and the bands change within kT of the Fermi level. The rise with temperature and the value at 77 K are by Ziman's formula, which at 77 K lay 10 to 80% above the full Boltzmann equation in our tests.", "The wire is a square one along c, the best of three directions at right angles, whose walls scatter every electron diffusely. Wires in other directions may differ: in our two tests on cubic metals, they gave up to 7% more in NiAl, and about twice as much in ReO₃.", "The mean free path isn't scaled to the converged plasma energy, and its convergence with the mesh for the Fermi surface wasn't checked. With an eighth of the points on the mesh for the Fermi surface, the resistivity comes out 1% lower, and changes by up to 2% along single directions, and the wire's differs by under 1%. The full mesh's density of states is within 3% of the converged one. The phonons' own mesh wasn't refined.", "The remaining notes are on the crystal's structure and ground state.", "Another structure of this formula, one from the Materials Project in space group R-3m, lies 50 meV per atom below the crystal."]}, "run_times": {"this_property": ["r²SCAN single point (4 atoms, 256 k-points): 5 s on 4 vCPUs (AMD EPYC).", "r²SCAN relaxation (4 atoms, 972 k-points, 5 steps): 7 s on 4 vCPUs (AMD EPYC).", "r²SCAN relaxation (4 atoms, 5,632 k-points, 5 steps): 7 s on 16 vCPUs (AMD EPYC).", "r²SCAN DFPT electron–phonon coupling with its ground state, Boltzmann resistivity and Eliashberg equations (4 atoms, 864 k-points, 32-point q-mesh, 23,328-point fine k- and q-mesh): 14 min on 16 vCPUs (AMD EPYC).", "Together these used 3.8 vCPU-hours."]}}